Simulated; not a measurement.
{"formula": "CuZn5Ga", "space_group": "C2/c", "property": "optical response and colour of a metal", "method": {"name": "r²SCAN", "program": "dft", "known_error": "In our tests on 21 metals, its reflectance near 633 nm missed the measured one by 4 percentage points in the median, but by 19 to 28 in copper, TiN and AuAl₂, and in an earlier test by 38 in VN."}, "notes": ["The spectrum is that of independent particles, without local fields or spin–orbit coupling. The free electrons' damping isn't calculated, but taken as 0.1 eV. The transitions between bands are smeared by 0.1 eV, and their lifetimes, which would smooth peaks and dips, are left out.", "A reflectance is a flat surface's at normal incidence, and the colour is that of its mirror reflection in daylight. They and ε are means over polarisations. The film is free-standing and has that mean ε, and the sunlight is AM1.5G. The sphere is far smaller than the wavelength, and a value for a range is a mean over photon energy.", "The lowest plasmon is taken as the first energy at which ε₁ rises through zero with an ε₂ under 2, or under 5 if that zero is sharp. The strongest peak of energy loss can lie far higher. Over 8 eV ε₁ often grazes zero, so the plasmon can be many eV wide, and another zero could have counted. Its energy hasn't been tested against measurement."], "structure": {"cell": {"a": 8.93, "b": 9.905, "c": 5.275, "beta": 114.79}, "sites": [["Cu", "4e", 0, 0.4934, 0.25], ["Zn", "4e", 0, 0.2333, 0.25], ["Zn", "8f", 0.2168, 0.3748, 0.6494], ["Zn", "8f", 0.2239, 0.36, 0.134], ["Ga", "4a", 0, 0, 0]], "relaxed_in": "r²SCAN", "starting_structure": "a calculated one from the Alexandria database"}, "values": {"unscreened_plasma_energy_of_free_electrons_eV": 6.44, "least_unscreened_plasma_energy_over_polarisations_eV": 5.32, "polarisation_of_plasmon_and_onset": "in the direction in which the crystal conducts best", "lowest_plasmon_eV": 12.61, "interband_onset_eV": null, "reflectance_percent": {"450 nm": 78, "550 nm": 75, "633 nm": 74, "650 nm": 73}, "permittivity_at_633_nm": {"ε1": -20, "ε2": 38}, "interband_ε2": {"0.5 eV": 157, "0.75 eV": 72, "1 eV": 42, "1.25 eV": 38, "1.5 eV": 44, "2 eV": 36, "3 eV": 13, "5 eV": 3.0}, "plasmonic_quality_−ε1/ε2_at_633_nm": 0.55, "colour_CIELAB": {"L*": 90, "a*": 0, "b*": -2, "C*": 2}, "sunlight_absorbed_by_an_opaque_piece_percent": 23, "daylight_through_a_10_nm_film_percent": 10, "width_of_hyperbolic_range_eV": 0.0, "absorption_of_a_small_sphere_in_water_um2_per_um3": {"400 to 700 nm": 7.0, "700 to 1350 nm": 2.7}, "mean_interband_ε2_from_800_to_2500_nm": 61}, "ground_state": {"method": "r²SCAN", "program": "dft", "energy_above_hull_meV_per_atom": 79, "magnetic_order": "none"}, "notes_on_the_results": {"notes": ["The free electrons' plasma energy is 6.44 eV (7.3 at 17° from c, 6.5 along b and 5.3 at 42° from a). The plasmon is given for light polarised in the direction in which the crystal conducts best. With the transitions between bands, the lowest plasmon lies at 12.61 eV, where that polarisation's ε₁ rises through zero and ε₂, with the free electrons' part, is 0.72.", "For light polarised in the direction in which the crystal conducts best, the ε₂ of the transitions between bands is already over 1 at 0.3 eV, the lowest energy that is looked at, so no onset is given. A clear window, in which it stays under 1 just above the plasmon, is looked for only where the plasmon lies under 5 eV.", "At 633 nm, depending on the polarisation, the reflectance runs from 70 to 77%, a contrast of 7 points.", "The absorption of a small sphere of it in water has no strong, clear peak between 0.5 and 5 eV, but rises to 93 μm² per μm³ by 5 eV. The sphere's plasmon needs ε₁ near −3.5 and a small ε₂."]}, "run_times": {"this_property": ["r²SCAN single point with independent-particle optics (14 atoms, 288 k-points, 159 bands, k·p interpolation between the k-points): 92 s on 16 vCPUs (Intel Xeon)."]}}